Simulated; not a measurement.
{"step": "CH3C(C)CH* → CH3CC* + CH*", "face": "NiAl(110)", "about": "Part of a network of reactions for the thermal atomic layer deposition of NiAl on itself. The slab was cut from the crystal at rev-vdW-DF2's lattice (a = 2.881 Å), and is 6.2 Å thick, with its lowest 50% of atoms held and Al and Ni outermost. In rev-vdW-DF2 it had the lowest surface energy of 8 endings of 5 low-index faces that aren't polar, each in its smallest cell, at chemical potentials midway between those of the film's equilibria with its two neighbouring solids. In rev-vdW-DF2's tests of this slab with Cl, CO and an adatom, a finer k-mesh than the energies' moved an energy of adsorption by up to 0.02 eV (1.2%), a wider cell (where the site was the same) by 0.01 eV (1.1%), and more held layers by 0.04 eV (2.9%), where the percentages are of those energies' mean size.", "method": "Plane-wave PAW DFT in our DFT code. rev-vdW-DF2 made the structures and vibrations, from starts that learned potentials proposed, and r²SCAN+rVV10, optB88-vdW and RPBE are single points on those structures. optB88-vdW is close kin to rev-vdW-DF2, so their agreement shows little, and RPBE has no dispersion, so it binds large fragments too weakly. A star marks what is adsorbed. Each fragment is alone in its cell on a clean face, where a film that grows is crowded and rough. Energies are electronic, with no zero-point energy unless they say so. The slab is Al32Ni32, with its lowest 32 atoms held, in a cell of 0.94 nm² by 22.5 Å, with a dipole correction. Its k-mesh is 2×2 shifted for structures and 3×3 for energies, which are extrapolated from a Gaussian smearing of 0.2 eV. Each energy had a search for lower electronic states. rev-vdW-DF2's also tested for a magnet, and the other methods have spin only where it found one. Wavenumbers are with the slab held still, so by the reduced mass the stretch of a bond to one of its atoms is too low, by up to about half where that atom is much the lighter. Reactants and products are each at their lowest found, and apart, from runs that aren't among those timed here. Atoms count as bonded within 1.22 times the sum of their covalent radii plus 0.1 Å, and hollows of different stacking aren't told apart.", "search": "The learned potential PET-MAD began 18 scans and 40 guesses with the bonds half made, and refined the lowest, which it also tried at 24 other places. Another learned potential climbed from 32 copies of the lowest tops. DFT tried 2 of the lowest paths, and a lower one may exist. Moves between sites and conformers are taken to be faster than the step. One calculator jumped between all these structures, which is the likely cause of any warning on its trajectory's energy.", "known_errors": ["Against 15 barriers of small molecules on Ru, Rh, Ir and NiAl, derived from measurements (three are those of functionals that match molecular beams, one of them RPBE), the mean absolute error was 0.41 eV (46% of the mean size) in rev-vdW-DF2, 0.50 (55%) in r²SCAN+rVV10, 0.35 (39%) in optB88-vdW and 0.16 (18%) in RPBE. On average rev-vdW-DF2 put the 7 from the gas 0.56 eV (77%) too low, the 5 splittings on the surface 0.29 eV (31%) too low and the 3 recombinations 0.28 eV (22%) too high. In rev-vdW-DF2, 29 differences between them of over 0.2 eV (0.87 on average) were 58% off, and 86% had the right sign. So rev-vdW-DF2 missed our pass mark (0.2 eV and 25%, with differences under 50% off and 85% right in sign). RPBE met it. Trends between faces are barely tested. No measured case had a halogen, a precursor or a large ligand, or was on Mo or a silicide.", "A random 162 steps were searched again on PET-MAD alone, about three times as hard and from another seed. In rev-vdW-DF2 its top was over 0.1 eV lower (about 14% of a typical barrier) in 24, and that much higher in 11. Only 10 of the lower ones were converged saddles that lead to the products, and those were at most 0.5 eV lower.", "As a test of the program alone, VASP made r²SCAN+rVV10 single points on the same structures for 1099 steps of smaller fragments without spin. Its barriers differed from our DFT code's by a mean 0.004 eV (0.6% of their mean size), and by at most 0.03."], "outcome": "The top is a saddle that was converged on DFT's forces, with a negative curvature along its mode. DFT relaxations from its two sides gave the structures before and after it. Those could stop at 0.05 eV/Å, so either may be a shelf and no true minimum.", "top_above_the_reactants_eV": {"rev-vdW-DF2": 1.16, "r²SCAN+rVV10": 1.13, "optB88-vdW": 1.17, "RPBE": 1.21, "range": "0.08 eV, 7% of their mean size (0.04 eV without RPBE)"}, "reaction_energy_eV": {"rev-vdW-DF2": 0.16, "r²SCAN+rVV10": 0.08, "optB88-vdW": 0.16, "RPBE": 0.2, "range": "0.12 eV, 80% of their mean size (0.08 eV without RPBE)", "signs": "agree"}, "rates": {"about": "By transition-state theory, at kT/h over the highest in free energy of the top and the two sides, with no tunnelling, diffusion or count of equivalent paths. Where two fragments meet, a constant is per site, and is to be multiplied by both coverages. The adsorbate's atoms vibrate harmonically on a rigid slab, with imaginary modes and those under 50 cm⁻¹ raised to that, which understates the entropy of what is loosely bound.", "°C": [200, 300, 400], "forward": {"rev-vdW-DF2_zero_point_change_to_the_top_eV": -0.1, "rev-vdW-DF2_prefactor_over_the_top_at_300_°C_per_s": "8.2e+12", "log10_rate_constant_per_s": {"rev-vdW-DF2": [1.6, 3.6, 5.1], "r²SCAN+rVV10": [1.9, 3.9, 5.3], "optB88-vdW": [1.4, 3.5, 5.0], "RPBE": [1.0, 3.2, 4.7], "range": [0.9, 0.7, 0.6], "range_without_RPBE": [0.5, 0.4, 0.3]}}, "backward": {"rev-vdW-DF2_zero_point_change_to_the_top_eV": -0.01, "rev-vdW-DF2_prefactor_over_the_top_at_300_°C_per_s": "3.9e+12", "log10_rate_constant_per_s": {"rev-vdW-DF2": [2.0, 3.9, 5.2], "r²SCAN+rVV10": [1.5, 3.5, 4.8], "optB88-vdW": [1.8, 3.7, 5.1], "RPBE": [1.9, 3.8, 5.1], "range": [0.5, 0.4, 0.4], "range_without_RPBE": [0.5, 0.4, 0.4]}}}, "in_rev-vdW-DF2": {"apart": {"CH3C(C)CH*": "C to 1 Al and 2 Ni; C to 1 Ni; C to 2 Al and 1 Ni", "CH*": "C to 2 Al and 2 Ni", "CH3CC*": "C to 1 Al and 2 Ni; C to 1 Al and 1 Ni"}, "along_the_path": {"before": {"eV_against_the_top_on_the_structures_mesh": -0.78, "parting_C2–C3_Å": 1.51, "bonded": "C to 2 Al and 2 Ni; C to 1 Al and 1 Ni; C to 2 Al and 1 Ni"}, "top": {"eV_against_the_top_on_the_structures_mesh": 0.0, "parting_C2–C3_Å": 2.27, "bonded": "C to 2 Al and 2 Ni; C to 1 Al and 1 Ni; C to 2 Al and 1 Ni"}, "after": {"eV_against_the_top_on_the_structures_mesh": -0.41, "parting_C2–C3_Å": 3.63, "bonded": "C to 2 Al and 2 Ni; C to 1 Al and 1 Ni; C to 2 Al and 1 Ni"}}, "at_the_top": {"bonds_to_the_slab_Å": {"C1–Ni(s)": [1.9, 2.03], "C1–Al(s)": [2.12, 2.23], "C2–Ni(s)": [1.99], "C2–Al(s)": [2.34], "C3–Ni(s)": [1.95], "C3–Al(s)": [2.0, 2.03]}, "own_bonds_Å": {"C1–C2": 1.35, "C3–H4": 1.1, "C2–C5": 1.49, "C5–H6": 1.1, "C5–H7": 1.1, "C5–H8": 1.1}, "bader_charge_e": -2.48, "bader_charges_e": {"C1": -1.04, "C2": -0.29, "C3": -1.36, "H4": 0.04, "C5": 0.07, "H6": 0.03, "H7": 0.03, "H8": 0.03}, "work_function_eV": {"clean": 4.89, "with_it": 4.3}, "d_band_centre_of_the_bonded_atoms_when_clean_eV": -1.53, "largest_move_of_a_slab_atom_Å": 0.31, "wavenumbers_cm-1": "226i 126 164 202 284 317 332 409 416 452 538 682 767 916 969 1021 1342 1407 1421 1480 2923 2980 3026 3029", "structure_Å": "C1 0.00 0.00 0.89; C2 -0.09 -1.16 1.57; C3 1.40 -2.83 1.21; H4 1.68 -3.00 2.26; C5 -0.45 -1.54 2.96; H6 -1.34 -0.96 3.25; H7 -0.67 -2.61 3.05; H8 0.36 -1.28 3.65; Al(s) -1.60 1.12 0.04; Al(s) 1.71 -1.18 0.06; Ni(s) 1.03 1.28 -0.06; Ni(s) -1.08 -1.37 -0.15; Al(s) -0.03 -3.64 0.08; Ni(s) 2.60 -3.59 -0.12"}}, "run_times": ["a search for a fragment's poses with the learned potential PET-MAD (72 atoms): 187 s on 16 vCPUs (AMD EPYC).", "a search for a step's saddles with the learned potential PET-MAD (72 atoms): 468 s on 16 vCPUs (AMD EPYC).", "rev-vdW-DF2 search for a saddle and its ends in our DFT code, with the learned potential PET-MAD choosing the steps (72 atoms): 567 s on 16 vCPUs (AMD EPYC).", "rev-vdW-DF2 relaxation of a slab in our DFT code (64 atoms): 23 s on 16 vCPUs (AMD EPYC).", "rev-vdW-DF2 single point on a slab in our DFT code, with a search for lower electronic states, 3 runs (64 to 72 atoms): 11 to 240 s each on 16 vCPUs (AMD EPYC).", "r²SCAN+rVV10 single point on a slab in our DFT code, with a search for lower electronic states, 2 runs (64 to 72 atoms): 71 to 130 s each on 16 vCPUs (AMD EPYC).", "optB88-vdW single point on a slab in our DFT code, with a search for lower electronic states, 2 runs (64 to 72 atoms): 18 to 42 s each on 16 vCPUs (AMD EPYC).", "RPBE single point on a slab in our DFT code, with a search for lower electronic states, 2 runs (64 to 72 atoms): 17 to 36 s each on 16 vCPUs (AMD EPYC).", "searches for saddles and their ends with a learned potential, and not DFT (72 atoms): 29 s on one shared H100.", "rev-vdW-DF2 force constants of an adsorbate by finite differences in our DFT code, 2 runs (72 atoms): 264 to 303 s each on 16 vCPUs (AMD EPYC)."]}